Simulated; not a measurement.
{"formula": "Li2Ca5F12", "space_group": "C2/m", "property": "electric field gradients and quadrupole couplings", "method": {"name": "r²SCAN", "program": "dft", "known_error": "In our tests on 74 crystals, 83 quadrupole couplings of various elements lay typically 10% from the measured ones, and within 25% four times in five, though small ones can be far off."}, "notes": ["The gradients are for atoms at rest. Vzz is the tensor's principal value of largest size. A coupling is the size of eQVzz/h, for the isotope's tabulated quadrupole moment Q (Stone, IAEA, INDC(NDS)-0833, 2021). A site's number counts its element's sites in the structure's order.", "The remaining notes are on the crystal's structure and ground state.", "The gap of a halide in r²SCAN is typically 25 to 35% too narrow, by our tests."], "structure": {"cell": {"a": 12.349, "b": 5.795, "c": 7.285, "beta": 107.12}, "sites": [["Li", "4g", 0, 0.2189, 0], ["Ca", "2c", 0, 0, 0.5], ["Ca", "4i", 0.3131, 0, 0.154], ["Ca", "4i", 0.3177, 0, 0.6587], ["F", "4i", 0.0029, 0, 0.8026], ["F", "4i", 0.4983, 0, 0.2005], ["F", "8j", 0.1559, 0.2496, 0.5734], ["F", "8j", 0.1701, 0.263, 0.0907]], "relaxed_in": "r²SCAN", "starting_structure": "a calculated one from the Alexandria database"}, "values": {"sites": {"Li": {"Vzz_1e21_V_per_m2": -0.068, "asymmetry": 0.13, "Vzz_axis": "along c", "isotope": "7Li", "quadrupole_coupling_size_MHz": 0.066, "highest_NQR_line_MHz": 0.033}, "Ca1": {"Vzz_1e21_V_per_m2": -4.78, "asymmetry": 0.78, "isotope": "43Ca", "quadrupole_coupling_size_MHz": 4.72, "highest_NQR_line_MHz": 0.945}, "Ca2": {"Vzz_1e21_V_per_m2": -1.93, "asymmetry": 0.4, "isotope": "43Ca", "quadrupole_coupling_size_MHz": 1.91, "highest_NQR_line_MHz": 0.402}, "Ca3": {"Vzz_1e21_V_per_m2": -1.08, "asymmetry": 0.58, "isotope": "43Ca", "quadrupole_coupling_size_MHz": 1.06, "highest_NQR_line_MHz": 0.22}, "F1": {"Vzz_1e21_V_per_m2": 1.54, "asymmetry": 0.49}, "F2": {"Vzz_1e21_V_per_m2": 1.14, "asymmetry": 0.7}, "F3": {"Vzz_1e21_V_per_m2": 0.74, "asymmetry": 0.68}, "F4": {"Vzz_1e21_V_per_m2": -0.58, "asymmetry": 0.74}}}, "ground_state": {"method": "r²SCAN", "program": "dft", "energy_above_hull_meV_per_atom": 67, "magnetic_order": "none"}, "run_times": {"this_property": ["r²SCAN single point with electric field gradients (19 atoms, 180 k-points): 11 s on 16 vCPUs (Intel Xeon)."]}}